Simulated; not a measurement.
{"formula": "Fr2UBr6", "space_group": "Fm-3m", "property": "effective masses", "method": {"name": "r²SCAN+U without spin–orbit coupling or phonons, as the bare bands' conductivity masses, averaged over each edge's carriers at 300 K", "program": "The DFT code and BoltzTraP2 26.3.1"}, "notes": ["The distance to the next band is the least at one k-point, among the states within 0.1 eV of the edge.", "The masses are averaged over magnetic domains.", "A density-of-states mass is that of one band with both spins which would hold as many carriers.", "The moments are held in their order, which a real crystal may have lost at 300 K. Another order, even of nearly the same energy, can halve or double a heavy mass.", "These masses can depend strongly on the U, and with the same U two codes differed by a quarter in one of our tests. Real carriers in such a crystal may hop as small polarons, which are left out.", "In reality an actinide's 5f bands are much changed by spin–orbit coupling and by correlation, which are left out, so the figures for any edge that is made of them are only a rough guide.", "The remaining notes are on the crystal's structure and ground state.", "Nearly all the compounds of Fr from which the hull is built are copies of like elements' compounds, so a missing competing phase is likelier than usual.", "The ground state's moments on uranium are the spins alone, without the orbital moments that spin–orbit coupling brings. The real moments on uranium, and their order, may be quite different, or they may vanish.", "In our tests on UO₂, CeO₂ and CeF₃, the gap in r²SCAN+U was about 1 to 3 eV too narrow (against the measured gaps in Chen and Kaltsoyannis, J. Phys. Chem. C 126, 11426, 2022; Lukens et al., Chemical Science, 2023; and Itoh et al., Journal of Luminescence, 2009).", "With spin–orbit coupling a gap in r²SCAN+U is usually too narrow, so it needn't be nearer the real one than the gap without.", "r²SCAN+U can choose the wrong magnetic order, or give one to a crystal that really has none."], "caution": "Some of these results are doubtful; see the notes after them.", "structure": {"cell": {"a": 11.332}, "sites": [["Fr", "8c", 0.25, 0.25, 0.25], ["U", "4a", 0, 0, 0], ["Br", "24e", 0.2462, 0, 0]], "relaxed_in": "r²SCAN+U (U = 1 eV on uranium)", "starting_structure": "a guess, made by putting other elements into another crystal's structure, with its cell estimated from like compounds, by learned potentials and a fit to DFT's volumes"}, "values": {"electron_mass_mₑ": 10, "electron_density_of_states_mass_mₑ": 8.2, "effective_density_of_conduction_states_at_300_K_per_cm3": 5.8e+20, "conduction_bottom_at": "L", "distance_to_the_next_conduction_band_of_its_spin_eV": 0.01, "distance_to_the_conduction_bottom_of_the_other_spin_eV": 1.01, "hole_mass_mₑ": 8.8, "hole_density_of_states_mass_mₑ": 3.7, "effective_density_of_valence_states_at_300_K_per_cm3": 1.8e+20, "valence_top_at": "L", "distance_to_the_next_valence_band_of_its_spin_eV": 0.0, "distance_to_the_valence_top_of_the_other_spin_eV": 0.91}, "ground_state": {"method": "r²SCAN+U", "program": "dft", "energy_above_hull_meV_per_atom": 0, "magnetic_order": "ferromagnetic", "kind_of_order_is_decided_in_this_method": false}, "notes_on_the_results": {"notes": ["The gap of these bands, 1.72 eV, is well under HSE06's, 3.04, so their edges may be other states than the real ones, or have other shapes.", "The remaining notes are on the crystal's structure and ground state.", "The magnetic order is undecided, since the lowest states are too close to rank with confidence. The spins lie 8.0 Å or more apart and hardly couple, so they would be paramagnetic at all but the lowest temperatures.", "The gap depends on the order: in r²SCAN+U and on the same k-points, another state, with opposed spins and no net moment, has a gap that is 0.09 eV wider.", "An order of the f orbitals strains the crystal by up to 0.3%, which is averaged out in the structure that is given."], "on_the_method": {"known_error": "We have no test on magnets or on bands as narrow as its electrons' and holes', whose masses depend strongly on the functional and the U, and whose real carriers often hop as small polarons."}}, "run_times": {"this_property": ["r²SCAN+U single point with band energies, 4 runs (9 atoms, 128 k-points, spin-polarised): from 17 s (bands at 28 k-points) to 64 s (bands at 320 k-points) on 16 vCPUs (Intel Xeon), summing to 2.9 min.", "BoltzTraP2, band interpolation and Boltzmann transport (9 atoms, 4 bands, 125 irreducible k-points): 2 s on 4 vCPUs (AMD EPYC).", "Together these used 46 vCPU-minutes."]}}